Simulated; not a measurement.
{"formula": "WPt5", "space_group": "P-62m", "property": "electric field gradients and quadrupole couplings", "method": {"name": "r²SCAN", "program": "dft", "known_error": "These runs use's own PAW data, which differ from the ground state's."}, "notes": ["The gradients are for atoms at rest. Vzz is the tensor's principal value of largest size. A site's number counts its element's sites in the structure's order.", "Spin–orbit coupling is left out, which can move the gradients at and beside W and Pt. In our tests it moved some heavy elements' by next to nothing, and Bi's in Bi₂Se₃ by over half."], "caution": "Some of these results are doubtful; see the notes after them.", "structure": {"cell": {"a": 4.816, "c": 4.56}, "sites": [["W", "1a", 0, 0, 0], ["Pt", "2c", "1/3", "2/3", 0], ["Pt", "3g", 0.3271, 0, 0.5]], "relaxed_in": "r²SCAN", "starting_structure": "a calculated one from the Alexandria database"}, "values": {"sites": {"W": {"Vzz_1e21_V_per_m2": 4.27, "asymmetry": 0.0}, "Pt1": {"Vzz_1e21_V_per_m2": -1.15, "asymmetry": 0.0, "Vzz_axis": "along c"}, "Pt2": {"Vzz_1e21_V_per_m2": -4.95, "asymmetry": 0.87, "Vzz_axis": "at right angles to c (towards a neighbouring Pt)"}}}, "ground_state": {"method": "r²SCAN", "program": "dft", "energy_above_hull_meV_per_atom": 73, "magnetic_order": "none"}, "notes_on_the_results": {"notes": ["By Löwdin's projections in the DFT code, Pt1's d orbitals hold 8.94 electrons, and dxy + dx²−y² − (dxz + dyz)/2 − dz² is −0.07, with z along the axis of Vzz; Pt2's d orbitals hold 8.92 electrons, and dxy + dx²−y² − (dxz + dyz)/2 − dz² is −0.09, with z along the axis of Vzz. These counts move charge from anions to cations, so they compare only between sites with like neighbours, and to about 0.03 electron. A positive imbalance makes Vzz more positive, but uneven p orbitals, which aren't counted, often outweigh it.", "The gradient at Pt1 and Pt2 is what is left of large parts that cancel.", "At W, a coarser mesh of k-points may change the gradient by up to a quarter, or by 0.04 × 10²¹ V/m² where it is small.", "We haven't compared a gradient at W, Pt1 and Pt2 with measurement, so the known error doesn't cover it.", "Where the asymmetry is near 1, Vzz's sign and axis say little.", "The remaining notes are on the crystal's structure and ground state.", "Another structure of this formula, one from Alexandria in space group Cmmm, lies 26 meV per atom below the crystal."]}, "run_times": {"this_property": ["r²SCAN single point with electric field gradients (6 atoms, 5,202 k-points): 91 s on 4 vCPUs (Intel Xeon).", "r²SCAN single point with electric field gradients on a coarser k-mesh as a check (6 atoms, 2,366 k-points): 38 s on 4 vCPUs (Intel Xeon).", "r²SCAN single point (6 atoms, 1,100 k-points): 44 s on 4 vCPUs (Intel Xeon).", "Together these used 12 vCPU-minutes."]}}